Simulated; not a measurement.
{"material": "amorphous Si₇₃Ca₂₇ oxynitride with 59% N", "family": "silicate glasses and oxynitrides", "design": {"base": "Si", "second": "Ca", "second_percent": 27, "third": null, "third_percent": 0, "fourth": null, "fourth_percent": 0, "nitrogen": 59}, "nominal_atomic_percent": {"Ca": 11.56, "N": 33.74, "O": 23.45, "Si": 31.25}, "method": "One cell of this glass, which learned potentials quenched from the melt and DFT then relaxed. One cell's values scatter about the glass's. Springs kept the hot anions from pairing. So fast a quench leaves more disorder than a real glass has, and the composition may really crystallise or unmix. VASP then calculated the cells in r²SCAN+rVV10 at one k-point, without spin. A cell counts as relaxed if no force is over 0.15 eV/Å. A learned potential proposes how the ions follow a strain or a field, and directions in which it slides are pinned. That can leave one cell's modulus a fifth too high. The moduli are Voigt's averages, an upper bound. Neighbours are counted within 1.32 times the cation's usual distance to its three nearest anions, and their means are over the cations. The mean bond length averages each kind of bond's median. The formation energy is from the elements' crystals and molecules, whose runs had their own cutoff and k-meshes, with no correction. The electrons' responses are plain r²SCAN's. The spectrum is of independent electrons on a finer mesh, with the empty bands raised by HSE06's shift. Tauc's line is fitted where α is 30,000 to 200,000 per cm, and no gap is given where it ends well below the cells' lowest transitions. The index is at 633 nm, from ε∞ in a finite field, with that spectrum's dispersion.", "check_against_measurements": {"summary": "Against measurements on dense films and bulk glasses of oxides and oxynitrides, this method's mean error, and its root-mean-square error in a change, were: density 1% low and 5% (45 cases); Young's modulus 18% low and 21% (29 cases); index 1% high and 3% (34 cases); dielectric constant κ 3% low and 37% (76 cases); Tauc gap 13% low and 23% (31 cases, and 1 with no value). Over amorphous materials of all sorts, they were 1% high and 2% for 50 bond lengths, and 1% high and 13% for 53 coordination numbers. No formation energy or thermal conductivity was compared.", "properties": {"density": {"bar": "met", "least_change_taken_as_resolved": "12%"}, "Young's modulus": {"bar": "missed, with an error in a change of 21% (23% among films), against a bar of 11% and 64% for predicting no change", "least_change_taken_as_resolved": "26%"}, "refractive index": {"bar": "missed, with an error in a change of 4.1% among films, against a bar of 3.5% and 19% for predicting no change", "least_change_taken_as_resolved": "7%"}, "dielectric constant κ": {"bar": "missed, with an error in a change of 37% (45% among films), against a bar of 15% and 90% for predicting no change", "least_change_taken_as_resolved": "45%"}, "Tauc gap": {"bar": "missed, with an error in a change of 23%, against a bar of 9% and 39% for predicting no change", "least_change_taken_as_resolved": "26%"}, "mean bond length": {"bar": "missed, with an error in a change of 2.7% among films, against a bar of 2% and 22% for predicting no change", "least_change_taken_as_resolved": "4%"}, "mean coordination number": {"bar": "missed, with an error in a change of 13% (15% among films), against a bar of 10% and 69% for predicting no change", "least_change_taken_as_resolved": "17%"}}}, "atoms_in_the_cell": {"Ca": 12, "N": 34, "O": 23, "Si": 31}, "density_g_per_cm3": 2.89, "youngs_modulus_gpa": 144.866, "mean_coordination": 4.581, "mean_bond_length_angstrom": 1.984, "formation_energy_ev_per_atom": -1.954, "static_dielectric_constant": 9.373, "refractive_index": 1.861, "tauc_gap_ev": 5.116, "bulk_modulus_gpa": 103.634, "shear_modulus_gpa": 57.168, "electronic_dielectric_constant": 3.377, "hse06_gap_between_levels_at_gamma_ev": 4.485, "failures": [], "structure_from_the_learned_potential": {"cubic_cell_side_angstrom": 10.839, "positions_angstrom": {"Ca": [[8.094, 9.739, 8.555], [10.035, 3.733, 7.917], [5.741, 4.939, 1.926], [10.261, 10.2, 1.385], [1.462, 3.355, 5.403], [3.608, 10.563, 4.379], [7.65, 7.676, 0.477], [8.439, 8.056, 4.931], [4.084, 0.491, 8.915], [1.955, 6.119, 9.679], [3.757, 5.973, 5.913], [4.885, 2.886, 7.045]], "N": [[4.37, 8.925, 8.062], [1.308, 8.789, 1.075], [3.789, 3.758, 1.25], [2.363, 7.093, 7.586], [10.221, 9.634, 7.521], [10.006, 3.765, 5.675], [8.827, 1.144, 5.805], [6.578, 10.302, 6.766], [1.13, 0.884, 8.114], [10.778, 6.008, 8.257], [5.6, 1.371, 0.446], [8.405, 5.949, 6.699], [4.276, 6.396, 3.296], [9.924, 0.071, 9.923], [4.776, 8.537, 5.209], [9.888, 1.797, 3.662], [8.228, 2.576, 10.333], [6.278, 4.145, 10.319], [1.955, 9.623, 6.427], [5.612, 10.562, 2.301], [3.824, 1.641, 3.016], [5.683, 5.187, 7.541], [3.779, 4.721, 9.41], [7.739, 3.793, 4.655], [10.796, 7.571, 5.841], [5.984, 9.356, 10.366], [9.567, 5.994, 3.964], [2.762, 2.169, 9.916], [6.64, 7.954, 2.989], [1.384, 5.552, 5.628], [8.139, 5.232, 1.232], [1.437, 6.971, 3.356], [1.067, 1.063, 5.299], [1.755, 9.439, 9.218]], "O": [[5.944, 1.845, 8.715], [10.389, 4.111, 2.216], [8.58, 7.616, 9.183], [6.27, 2.699, 2.79], [7.516, 10.246, 4.211], [10.335, 9.841, 4.75], [8.63, 5.035, 9.289], [4.939, 3.829, 4.991], [2.499, 4.307, 3.386], [1.421, 2.313, 2.248], [1.508, 3.473, 7.737], [10.332, 6.739, 1.466], [8.213, 9.59, 1.707], [6.617, 7.79, 7.179], [2.161, 6.111, 1.254], [6.302, 6.344, 5.093], [0.03, 2.679, 9.741], [5.709, 6.767, 9.786], [10.072, 1.631, 1.152], [3.599, 10.332, 0.322], [3.517, 7.914, 10.399], [6.235, 1.604, 5.196], [3.451, 1.064, 6.658]], "Si": [[0.9, 6.506, 6.963], [7.981, 4.335, 10.62], [0.42, 6.479, 4.592], [3.494, 3.514, 10.502], [5.266, 10.46, 0.582], [1.906, 0.532, 6.637], [0.24, 9.192, 6.17], [6.207, 3.068, 4.421], [1.047, 7.286, 1.731], [7.283, 0.362, 5.568], [6.688, 6.21, 6.7], [2.611, 8.72, 7.798], [5.279, 1.488, 2.196], [5.364, 5.213, 9.205], [9.015, 2.634, 4.924], [0.252, 10.388, 8.755], [5.534, 8.971, 6.676], [6.979, 9.597, 2.771], [8.895, 4.984, 5.288], [4.948, 8.235, 9.606], [2.927, 2.947, 2.454], [5.413, 7.431, 4.043], [10.338, 0.656, 4.914], [6.469, 2.367, 10.135], [9.721, 1.679, 10.395], [2.465, 9.163, 10.763], [2.76, 5.884, 2.859], [1.474, 2.348, 8.886], [9.15, 6.357, 8.383], [10.678, 2.534, 2.352], [9.507, 5.486, 2.223]]}}, "structure_relaxed_by_dft": {"cubic_cell_side_angstrom": 10.806, "positions_angstrom": {"Ca": [[8.076, 9.696, 8.503], [10.077, 3.695, 7.908], [5.707, 4.992, 1.84], [10.267, 10.188, 1.427], [1.449, 3.292, 5.297], [3.904, 10.722, 4.507], [7.693, 7.68, 0.509], [8.437, 7.992, 4.94], [4.418, 0.403, 8.65], [1.975, 6.109, 9.663], [3.743, 5.993, 5.832], [4.336, 3.176, 7.346]], "N": [[4.367, 8.827, 8.037], [1.313, 8.787, 1.081], [3.694, 3.752, 1.208], [2.381, 7.026, 7.558], [10.171, 9.572, 7.477], [9.951, 3.717, 5.665], [8.728, 1.088, 5.804], [6.381, 10.369, 6.819], [1.074, 0.853, 8.061], [10.779, 5.952, 8.238], [5.623, 1.437, 0.417], [8.393, 5.925, 6.704], [4.257, 6.325, 3.3], [9.903, 0.049, 9.9], [4.778, 8.477, 5.183], [9.781, 1.779, 3.665], [8.243, 2.587, 10.256], [6.291, 4.18, 10.293], [1.942, 9.556, 6.41], [5.664, 10.605, 2.29], [3.82, 1.654, 2.979], [5.635, 5.297, 7.537], [3.81, 4.698, 9.37], [7.624, 3.746, 4.773], [10.773, 7.502, 5.823], [5.982, 9.409, 10.297], [9.518, 5.938, 3.966], [2.947, 2.088, 9.709], [6.575, 7.913, 2.892], [1.386, 5.481, 5.604], [8.118, 5.227, 1.248], [1.418, 6.92, 3.34], [0.988, 1.035, 5.296], [1.736, 9.358, 9.189]], "O": [[5.933, 2.029, 8.596], [10.377, 4.102, 2.195], [8.581, 7.593, 9.166], [6.158, 2.857, 2.806], [7.431, 10.077, 4.302], [10.267, 9.762, 4.714], [8.659, 5.014, 9.275], [4.793, 3.758, 5.165], [2.444, 4.278, 3.345], [1.377, 2.245, 2.291], [1.629, 3.397, 7.663], [10.281, 6.749, 1.482], [8.242, 9.561, 1.778], [6.706, 7.84, 7.08], [2.149, 6.113, 1.224], [6.329, 6.328, 5.048], [0.139, 2.644, 9.739], [5.734, 6.786, 9.835], [10.011, 1.632, 1.15], [3.603, 10.332, 0.318], [3.53, 7.906, 10.4], [6.135, 1.483, 4.979], [3.411, 1.048, 6.606]], "Si": [[0.922, 6.442, 6.936], [7.994, 4.34, 10.6], [0.411, 6.408, 4.575], [3.533, 3.448, 10.427], [5.262, 10.497, 0.574], [1.865, 0.49, 6.596], [0.236, 9.124, 6.134], [6.067, 3.068, 4.498], [1.037, 7.286, 1.725], [7.177, 0.342, 5.571], [6.692, 6.225, 6.671], [2.6, 8.654, 7.777], [5.293, 1.564, 2.176], [5.384, 5.259, 9.206], [8.914, 2.592, 4.956], [0.245, 10.31, 8.722], [5.505, 8.927, 6.651], [6.957, 9.559, 2.78], [8.832, 4.937, 5.305], [4.951, 8.236, 9.608], [2.88, 2.917, 2.424], [5.402, 7.389, 3.997], [10.24, 0.612, 4.901], [6.481, 2.42, 10.052], [9.722, 1.668, 10.349], [2.47, 9.166, 10.736], [2.735, 5.845, 2.827], [1.547, 2.263, 8.828], [9.157, 6.333, 8.363], [10.601, 2.514, 2.37], [9.479, 5.471, 2.236]]}}, "run_times": ["melt and quench on the learned potential PET-MAD-S 1.6 (with VASP's single points, to correct its pressure), 6 runs (96 to 101 atoms): 4,190 to 4,656 s each on 4 vCPUs (AMD EPYC, Intel Xeon).", "r²SCAN+rVV10 relaxation in VASP, 6 runs (96 to 101 atoms): 222 to 1,062 s each on 16 vCPUs (AMD EPYC).", "r²SCAN response to a field in VASP, 4 runs (96 to 101 atoms): 969 to 1,573 s each on 16 vCPUs (AMD EPYC, Intel Xeon).", "r²SCAN+rVV10 force constants in VASP, 4 runs (96 to 101 atoms): 539 to 729 s each on 16 vCPUs (AMD EPYC, Intel Xeon).", "r²SCAN+rVV10 elastic constants in VASP, 6 runs (96 to 101 atoms): 534 to 956 s each on 16 vCPUs (AMD EPYC, Intel Xeon).", "HSE06 levels in VASP, 4 runs (96 to 101 atoms): 89 to 185 s each on 16 vCPUs (AMD EPYC, Intel Xeon).", "r²SCAN optical spectrum in VASP, 4 runs (96 to 101 atoms): 586 to 674 s each on 16 vCPUs (AMD EPYC, Intel Xeon)."]}